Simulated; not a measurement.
{"formula": "GaSe", "space_group": "R3m", "property": "band gap", "method": {"name": "HSE06, without phonons or spin–orbit coupling, but for the values that name the coupling", "program": "dft", "known_error": "In our tests on 150 semiconductors to which it gave 1 to 4 eV, HSE06 missed the measured gap by 0.3 eV on average, and was up to about 1 eV too narrow in ionic ones."}, "notes": ["Coordinates of k are in the reciprocal axes of the conventional cell."], "structure": {"cell": {"a": 3.755, "c": 24.095}, "sites": [["Ga", "3a", 0, 0, 0], ["Ga", "3a", 0, 0, 0.1009], ["Se", "3a", 0, 0, 0.2853], ["Se", "3a", 0, 0, 0.4823]], "relaxed_in": "r²SCAN+rVV10", "starting_structure": "a calculated one from the Materials Project"}, "values": {"band_gap_eV": 1.85, "gap_type": "direct", "valence_top_at": "zone-boundary point k = (0, 0, 1.5)", "conduction_bottom_at": "zone-boundary point k = (0, 0, 1.5)", "least_direct_gap_eV": 1.85, "band_gap_with_spin_orbit_eV": 1.83}, "measured": ["Measured: band gap 2.01 eV (295 K, photoluminescence peak).", "Measured: band gap 2.0 eV.", "Measured: band gap 2.1 eV (Photoluminescence)."], "ground_state": {"method": "r²SCAN+rVV10", "program": "dft", "energy_above_hull_meV_per_atom": 0, "band_gap_eV": 1.43, "magnetic_order": "none"}, "notes_on_the_results": {"notes": ["The gap with spin–orbit coupling is HSE06's, less the 0.02 eV that the coupling takes from the gap in r²SCAN on this structure."]}, "run_times": {"this_property": ["HSE06 single point with band energies (4 atoms, 196 k-points, bands at 3 k-points): 25 s on 16 vCPUs (AMD EPYC).", "r²SCAN single point, 2 runs (4 atoms): 2 s (100 k-points) and 12 s (400 k-points) on 4 vCPUs.", "r²SCAN single point with band energies, 3 runs (4 atoms, 100 k-points): from 3 s (bands at 12 k-points) to 10 s (bands at 25 k-points) on 4 vCPUs, summing to 19 s.", "r²SCAN+SOC single point with band energies (4 atoms, 100 k-points, with a search for the band edges): 26 s on 16 vCPUs (AMD EPYC).", "Together these used 16 vCPU-minutes.", "Of these, the runs added for a study of the band edges with spin–orbit coupling used 9.1 vCPU-minutes."]}}